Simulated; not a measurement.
{"formula": "MgZnS2", "space_group": "P-4m2", "property": "effective masses", "method": {"name": "r²SCAN without spin–orbit coupling or phonons, as the bare bands' conductivity masses, averaged over each edge's carriers at 300 K", "program": "The DFT code and BoltzTraP2 26.3.1", "known_error": "In our tests against HSE06 with spin–orbit coupling, r²SCAN's mean masses were 8% off for the electrons of 12 semiconductors and 13% off for the holes of nine, which were mostly too light."}, "notes": ["A carrier's mass is the harmonic mean over directions.", "The distance to the next band is the least at one k-point, among the states within 0.1 eV of the edge.", "Spin–orbit coupling splits a degenerate valence top, and can make the holes' density-of-states mass lighter.", "The remaining notes are on the crystal's structure and ground state.", "The gap in r²SCAN is typically 20 to 30% too narrow, by our tests."], "values": {"electron_mass_mₑ": 0.25, "electron_masses_by_direction_mₑ": {"in the ab plane": 0.24, "along c": 0.26}, "electron_density_of_states_mass_mₑ": 0.24, "effective_density_of_conduction_states_at_300_K_per_cm3": 3e+18, "conduction_bottom_at": "Γ", "distance_to_the_next_conduction_band_eV": 0.67, "hole_mass_mₑ": 1.1, "hole_masses_by_direction_mₑ": {"in the ab plane": 1.1, "along c": 1.3}, "hole_density_of_states_mass_mₑ": 3.3, "effective_density_of_valence_states_at_300_K_per_cm3": 1.5e+20, "valence_top_at": "Γ", "distance_to_the_next_valence_band_eV": 0.0}, "structure": {"cell": {"a": 3.901, "c": 5.545}, "sites": [["Mg", "1a", 0, 0, 0], ["Zn", "1c", 0.5, 0.5, 0.5], ["S", "2g", 0, 0.5, 0.2626]], "relaxed_in": "r²SCAN", "starting_structure": "a calculated one from the Materials Project"}, "ground_state": {"method": "r²SCAN", "program": "dft", "energy_above_hull_meV_per_atom": 31, "magnetic_order": "none"}, "notes_on_the_results": {"notes": ["Three bands meet at the valence top."]}, "run_times": {"this_property": ["r²SCAN single point with band energies, 7 runs (4 atoms, 96 k-points): from 2 s (bands at 1 k-point) to 8 s (bands at 320 k-points) on 4 vCPUs (AMD EPYC), summing to 41 s.", "BoltzTraP2, band interpolation and Boltzmann transport (4 atoms, 4 bands, 756 irreducible k-points): 46 s on 4 vCPUs (AMD EPYC).", "Together these used 5.8 vCPU-minutes."]}}